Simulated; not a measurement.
{"formula": "LiGaTe2", "space_group": "I-42d", "property": "relaxed structure and ground state", "method": {"name": "vdW-DF2", "program": "VASP 6.6.1", "in_general": "The crystal is relaxed with density functional theory in VASP, a plane-wave PAW code, using vdW-DF2, a nonlocal van der Waals functional, with spin. DFT starts from a learned potential's guess (PET-MAD or PET-OMat) where that lies near the starting structure, and from the starting structure too where the guess goes far. A few collinear magnetic orders are tried wherever a moment survives, and the relaxation keeps the starting symmetry unless such an order lowers it. All this is at 0 K, for perfectly ordered crystals, without zero-point energy, spin–orbit coupling or a Hubbard U. VASP gives the energies, forces and stresses, and our own optimiser moves the atoms and the cell, with the stress corrected for the finite cutoff.", "caveats": ["Spin–orbit coupling, which is left out, may narrow this gap. In our tests on 257 tellurides, pooled over methods from PBE and r²SCAN to hybrids and G₀W₀, it took 0.2 eV off the gap in the median, and up to 0.6."]}, "values": {"volume_Å3_per_atom": 33.12, "density_g_per_cm3": 4.16, "formation_energy_eV_per_atom": -0.687, "band_gap_eV": 1.1, "least_direct_gap_eV": 1.1, "magnetic_order": "none"}, "structure": {"cell": {"a": 6.533, "c": 12.415}, "sites": [["Li", "4a", 0, 0, 0], ["Ga", "4b", 0, 0, 0.5], ["Te", "8d", 0.2602, 0.25, 0.125]], "relaxed_in": "vdW-DF2", "starting_structure": "a calculated one from the Materials Project", "before_relaxation": {"space_group": "I-42d", "cell": {"a": 6.357, "c": 11.859}, "sites": [["Li", "4a", 0, 0, 0], ["Ga", "4b", 0, 0, 0.5], ["Te", "8d", 0.2661, 0.25, 0.125]]}}, "notes_on_the_results": {"notes": ["Relaxed LiGaTe₂: space group I-42d, 8 atoms in the primitive cell, 33.12 Å³ per atom, 4.16 g/cm³", "Neighbours: Li has 4 Te at 2.82 Å [LiTe₄ tetrahedron]. Ga has 4 Te at 2.74 Å [GaTe₄ tetrahedron]. Te has 2 Ga at 2.74 Å and 2 Li at 2.82 Å.", "Formation energy: −0.687 eV per atom, from bcc Li (space group Im-3m), α-Ga (space group Cmce) and trigonal Te (space group P3_121).", "Magnetism: no moments survive from a start with parallel spins.", "Band gap (vdW-DF2): 1.10 eV, direct, at Γ. Spin–orbit coupling, which is left out, may narrow this gap. In our tests on 257 tellurides, pooled over methods from PBE and r²SCAN to hybrids and G₀W₀, it took 0.2 eV off the gap in the median, and up to 0.6."]}, "run_times": {"this_calculation": ["VASP, vdW-DF2 single point, 2 runs (8 atoms): 28 s (16 k-points, spin-polarised, light settings) and 32 s (75 k-points) on 16 vCPUs.", "The learned potential PET-OMat, finite-difference Hessian to precondition DFT's relaxation (8 atoms): 8 s on 4 vCPUs (AMD EPYC).", "VASP, vdW-DF2 relaxation (8 atoms, 16 k-points, 3 steps): 59 s on 16 vCPUs (AMD EPYC).", "VASP, vdW-DF2 single point with band energies (8 atoms, 32 k-points, bands at 42 k-points): 68 s on 16 vCPUs (AMD EPYC).", "Together these used 50 vCPU-minutes."]}}